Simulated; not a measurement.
{"formula": "ScMgZn2", "space_group": "Fm-3m", "property": "optical response and colour of a metal", "method": {"name": "r²SCAN", "program": "dft", "known_error": "In our tests on 21 metals, its reflectance near 633 nm missed the measured one by 4 percentage points in the median, but by 19 to 28 in copper, TiN and AuAl₂, and in an earlier test by 38 in VN."}, "notes": ["The spectrum is that of independent particles, without local fields or spin–orbit coupling. The free electrons' damping isn't calculated, but taken as 0.1 eV. The transitions between bands are smeared by 0.1 eV, and their lifetimes, which would smooth peaks and dips, are left out.", "A reflectance is a flat surface's at normal incidence, and the colour is that of its mirror reflection in daylight. They and ε are means over polarisations. The film is free-standing and has that mean ε, and the sunlight is AM1.5G. The sphere is far smaller than the wavelength, and a value for a range is a mean over photon energy. The dip is the lowest clear local minimum from 390 to 750 nm, and its place is only rough.", "The lowest plasmon is taken as the first energy at which ε₁ rises through zero with an ε₂ under 2, or under 5 if that zero is sharp. The strongest peak of energy loss can lie far higher. Over 8 eV ε₁ often grazes zero, so the plasmon can be many eV wide, and another zero could have counted. Its energy hasn't been tested against measurement."], "structure": {"cell": {"a": 6.537}, "sites": [["Sc", "4a", 0, 0, 0], ["Mg", "4b", 0.5, 0.5, 0.5], ["Zn", "8c", 0.25, 0.25, 0.25]], "relaxed_in": "r²SCAN", "starting_structure": "a calculated one from the Open Quantum Materials Database"}, "values": {"unscreened_plasma_energy_of_free_electrons_eV": 5.65, "lowest_plasmon_eV": 13.01, "interband_onset_eV": null, "reflectance_percent": {"450 nm": 44, "550 nm": 42, "633 nm": 51, "650 nm": 52}, "permittivity_at_633_nm": {"ε1": -2.7, "ε2": 12}, "dip_in_reflectance": {"wavelength_nm": 520, "reflectance_percent": 41}, "interband_ε2": {"0.5 eV": 11, "0.75 eV": 15, "1 eV": 29, "1.25 eV": 33, "1.5 eV": 19, "2 eV": 12, "3 eV": 20, "5 eV": 7.2}, "plasmonic_quality_−ε1/ε2_at_633_nm": 0.22, "colour_CIELAB": {"L*": 72, "a*": 7, "b*": -1, "C*": 7}, "sunlight_absorbed_by_an_opaque_piece_percent": 41, "daylight_through_a_10_nm_film_percent": 36, "absorption_of_a_small_sphere_in_water_um2_per_um3": {"400 to 700 nm": 16, "700 to 1350 nm": 6.0}, "mean_interband_ε2_from_800_to_2500_nm": 23}, "ground_state": {"method": "r²SCAN", "program": "dft", "energy_above_hull_meV_per_atom": 0, "magnetic_order": "none"}, "notes_on_the_results": {"notes": ["The mean ε₁ first rises through zero at 2.15 eV, but with an ε₂ of 11 that is too damped to count as a plasmon. The lowest zero that is sharp, or has little loss, is the plasmon at 13.01 eV.", "Up to 8 eV, the mean ε₂ of the transitions between bands has local peaks of 34 at 1.2 eV and 21 at 3.1 eV. It is already over 1 at 0.3 eV, the lowest energy that is looked at, so no onset is given. A clear window, in which it stays under 1 just above the plasmon, is looked for only where the plasmon lies under 5 eV.", "Between 0.5 and 5 eV, a small sphere of it in water absorbs with its most prominent peak at 2.12 eV, where its cross-section for each volume is 19 μm² per μm³ and ε is −0.46 + 11i. By 5 eV that cross-section has risen further, to 75. The sphere's plasmon needs ε₁ near −3.5 and a small ε₂."]}, "run_times": {"this_property": ["r²SCAN single point with independent-particle optics (4 atoms, 1,024 k-points, 27 empty bands, k·p interpolation between the k-points): 87 s on 4 vCPUs (AMD EPYC)."]}}